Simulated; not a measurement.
{"formula": "NbIrCuIn", "space_group": "F-43m", "property": "relaxed structure and formation energy", "method": {"name": "r²SCAN", "program": "dft", "known_error": "On alloys and other crystals with few anions or none in our tests, it missed measured formation enthalpies by 0.05 eV per atom and volumes by 1.5% on average. Its competing phases and elements may have used any of our builds. Put on one zero, their energies agreed within 0.13 meV per atom in nine of ten, but about one magnetic run in fifty ended in another state."}, "notes": ["A learned potential took the relaxation's first steps, and DFT finished it. No distortion of lower symmetry was looked for, except any that an order of spins or orbitals brings, so the crystal may be unstable against one.", "The values with spin–orbit coupling rest on a further run, with no atom moved. All the others leave it out.", "The hull is built from a list of measured and predicted phases of these elements, in the same method. Most of those were relaxed by a learned potential and then loosely by DFT, which in a few left the potential's cell as it was.", "In our tests the cohesive energies of 22 transition metals missed by 0.4 eV per atom on average, and a compound carries its elements' errors in proportion.", "The formation energy is relative to bcc Nb, fcc Ir, fcc Cu and tetragonal In.", "Our list of phases has no other structure of this formula, so none was compared.", "In an intermetallic compound, boride, carbide or silicide of a transition metal, the gap in r²SCAN can be too wide as well as too narrow."], "caution": "Some of these results are doubtful; see the notes after them.", "values": {"formation_energy_eV_per_atom": -0.27, "energy_above_hull_meV_per_atom": 56, "cohesive_energy_eV_per_atom": 5.23, "band_gap_eV": 0.39, "gap_is_direct": false, "least_direct_gap_eV": 1.06, "density_g_per_cm3": 12.05, "volume_Å3_per_atom": 15.97, "magnetic_order": "none", "formation_energy_with_spin_orbit_eV_per_atom": -0.267, "band_gap_with_spin_orbit_eV": 0.38, "least_direct_gap_with_spin_orbit_eV": 0.94, "dimensions_of_bonding": 3, "is_polar": false, "nearest_neighbours_Å": {"Ir–In": 2.75, "Nb–Cu": 2.75, "Nb–Ir": 2.75}, "neighbours": {"Nb": "4 Ir at 2.75 Å, 4 Cu at 2.75 Å and 6 In at 3.17 Å", "Ir": "4 Nb at 2.75 Å, 4 In at 2.75 Å and 6 Cu at 3.17 Å", "Cu": "4 Nb at 2.75 Å, 4 In at 2.75 Å and 6 Ir at 3.17 Å", "In": "4 Ir at 2.75 Å, 4 Cu at 2.75 Å and 6 Nb at 3.17 Å"}, "lowest_mixture_of_other_formulas": [{"formula": "CuIn", "space_group": "P6/mmm", "share_of_atoms": 0.5, "formation_energy_eV_per_atom": -0.061, "structure_is_from": "Alexandria"}, {"formula": "NbIr", "space_group": "Cmcm", "share_of_atoms": 0.5, "formation_energy_eV_per_atom": -0.59}], "energy_above_that_mixture_meV_per_atom": 56}, "structure": {"cell": {"a": 6.345}, "sites": [["Nb", "4a", 0, 0, 0], ["Ir", "4c", 0.25, 0.25, 0.25], ["Cu", "4d", 0.75, 0.75, 0.75], ["In", "4b", 0.5, 0.5, 0.5]], "relaxed_in": "r²SCAN", "before_relaxation": {"source": "a calculated one from the Open Quantum Materials Database", "space_group": "F-43m", "cell": {"a": 6.389}, "sites": [["Nb", "4a", 0, 0, 0], ["Ir", "4c", 0.25, 0.25, 0.25], ["Cu", "4d", 0.75, 0.75, 0.75], ["In", "4b", 0.5, 0.5, 0.5]]}}, "notes_on_the_results": {"notes": ["With a gap as narrow as this crystal's, r²SCAN can put the wrong valley lowest, as it does in Ge.", "No moments survive from a start with parallel spins.", "The band gap is indirect, from L to X. The least direct gap lies at a point near k = (0.69, 0.69, 0.03). Here k is in the reciprocal axes of the conventional cell."]}, "run_times": {"relaxation_and_ground_state": ["The learned potential PET-MAD, first guess at the structure, which DFT may not use (4 atoms): 12 s on 4 vCPUs (AMD EPYC).", "r²SCAN single point, 4 runs (4 atoms): from 6 s (864 k-points) to 9 s (5×5×5 k-mesh, spin-polarised) on 4 vCPUs (Intel Xeon), summing to 29 s.", "r²SCAN relaxation (4 atoms, 7×7×7 k-mesh, 4 steps): 8 s on 4 vCPUs (Intel Xeon).", "r²SCAN single point with band energies, 2 runs (4 atoms, 7×7×7 k-mesh): 5 s (bands at 13 k-points) and 7 s (bands at 74 k-points) on 4 vCPUs (Intel Xeon).", "r²SCAN+SOC single point with band energies (4 atoms, 6×6×6 k-mesh, bands at 10 k-points): 11 s on 4 vCPUs (Intel Xeon).", "Together these used 4.8 vCPU-minutes."]}}